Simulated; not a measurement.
{"formula": "Ru3Sn7", "space_group": "Im-3m", "property": "relaxed structure and ground state", "method": {"name": "vdW-DF-cx", "program": "VASP 6.6.1", "in_general": "The crystal is relaxed with density functional theory in VASP, a plane-wave PAW code, using vdW-DF-cx, a nonlocal van der Waals functional, with spin. DFT starts from a learned potential's guess (PET-MAD or PET-OMat) where that lies near the starting structure, and from the starting structure too where the guess goes far. A few collinear magnetic orders are tried wherever a moment survives, and the relaxation keeps the starting symmetry unless such an order lowers it. All this is at 0 K, for perfectly ordered crystals, without zero-point energy, spin–orbit coupling or a Hubbard U. VASP gives the energies, forces and stresses, and our own optimiser moves the atoms and the cell, with the stress corrected for the finite cutoff."}, "structure": {"cell": {"a": 9.361}, "sites": [["Ru", "12e", 0.3451, 0, 0], ["Sn", "12d", 0.25, 0, 0.5], ["Sn", "16f", 0.1609, 0.1609, 0.1609]], "relaxed_in": "vdW-DF-cx", "starting_structure": "a measured one from the Crystallography Open Database", "before_relaxation": {"space_group": "Im-3m", "cell": {"a": 9.353}, "sites": [["Ru", "12e", 0.3451, 0, 0], ["Sn", "12d", 0.25, 0, 0.5], ["Sn", "16f", 0.1611, 0.1611, 0.1611]]}}, "values": {"volume_Å3_per_atom": 20.51, "density_g_per_cm3": 9.18, "formation_energy_eV_per_atom": -0.207, "band_gap_eV": 0.0, "magnetic_order": "none"}, "measured": ["Measured at an unlisted temperature: a = 9.353 Å (Eriksson and Lanner, Acta Crystallographica E, 2001; COD 2200583). The relaxed volume is 0.3% larger. In the measured cell, the relaxed fractional coordinates put every atom within 0.01 Å of its measured place."], "notes_on_the_results": {"notes": ["Relaxed Ru₃Sn₇: space group Im-3m, 20 atoms in the primitive cell, 20.51 Å³ per atom, 9.18 g/cm³", "Neighbours: Ru has 8 Sn (4 at 2.74 and 4 at 2.75 Å) and 1 Ru at 2.90 Å. Sn1 has 4 Ru at 2.75 Å and 4 Sn at 3.31 Å. Sn2 has 3 Ru at 2.74 Å and 4 Sn (1 at 2.89 and 3 at 3.01 Å).", "Formation energy: −0.207 eV per atom, from hcp Ru (space group P6_3/mmc) and white Sn (space group I4_1/amd; vdW-DF-cx puts this form 56 meV per atom lower than grey Sn).", "Magnetism: no moments. No lower state came from starting with parallel spins.", "Band gap (vdW-DF-cx): none, so it is a metal. The density of states at the Fermi level, averaged over about 0.1 eV, is 0.41 per eV per atom."]}, "run_times": {"this_calculation": ["VASP, vdW-DF-cx single point, 5 runs (20 atoms): from 83 s (3×3×3 k-mesh, spin-polarised, light settings) to 3.1 min (5×5×5 k-mesh) on 32 vCPUs, summing to 12 min.", "The learned potential PET-OMat, finite-difference Hessian to precondition DFT's relaxation (20 atoms): 7 s on 4 vCPUs (Intel Xeon).", "VASP, vdW-DF-cx relaxation (20 atoms, 3×3×3 k-mesh, 3 steps): 3.5 min on 32 vCPUs (AMD EPYC).", "VASP, vdW-DF-cx single point with band energies (20 atoms, 5×5×5 k-mesh, bands at 32 k-points): 15 min on 32 vCPUs (Intel Xeon).", "Together these used 16 vCPU-hours."]}}